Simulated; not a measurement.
{"formula": "Ta4Nb3Sn", "space_group": "P4/mmm", "property": "plasma frequency and Fermi velocity", "method": {"name": "r²SCAN", "program": "The DFT code and BoltzTraP2 26.3.1", "known_error": "In our tests on 28 metals, its plasma frequencies missed the measured ones by 13% in the median and were mostly too high, most of all in the magnets Fe and FeSn, at 1.7 and 2.6 times the measured."}, "notes": ["BoltzTraP2 interpolated the bands from 144 irreducible k-points. The sums over the Fermi surface are at 300 K, without spin–orbit coupling. The plasma frequency is Drude's, unscreened. All electrons are taken to have one mean free path λ, which isn't calculated. Correlations that make electrons heavier are left out."], "structure": {"cell": {"a": 4.719, "c": 6.629}, "sites": [["Ta", "4i", 0, 0.5, 0.2356], ["Nb", "1a", 0, 0, 0], ["Nb", "1b", 0, 0, 0.5], ["Nb", "1c", 0.5, 0.5, 0], ["Sn", "1d", 0.5, 0.5, 0.5]], "relaxed_in": "r²SCAN", "starting_structure": "a calculated one from the Alexandria database"}, "values": {"plasma_frequency_eV": 4.53, "rms_fermi_velocity_1e5_m_per_s": 3.88, "resistivity_times_mean_free_path_1e-16_ohm_m2": 10.0, "lowest_plasma_frequency_eV": 4.37, "highest_plasma_frequency_eV": 4.82, "resistivity_times_mean_free_path_along_best_axis_1e-16_ohm_m2": 9.5, "resistivity_times_mean_free_path_along_worst_axis_1e-16_ohm_m2": 10.3}, "ground_state": {"method": "r²SCAN", "program": "dft", "energy_above_hull_meV_per_atom": 106, "magnetic_order": "none"}, "notes_on_the_results": {"notes": ["The plasma frequency is 4.37 eV in the ab plane and 4.82 along c, with a root mean square of 4.53. On their own k-mesh, these sums have 0.96 states per eV and atom at the Fermi level.", "The resistivity times λ is 10.3 × 10⁻¹⁶ Ω m² in the ab plane and 9.50 along c, with a harmonic mean of 10.0."]}, "run_times": {"this_property": ["r²SCAN single point with band energies, 2 runs (8 atoms, 294 k-points): 16 s (bands at 60 k-points) and 17 s (bands at 144 k-points) on 4 vCPUs (Intel Xeon).", "r²SCAN single point with band energies (8 atoms, 294 k-points, bands at 320 k-points): 9 s on 16 vCPUs (Intel Xeon).", "BoltzTraP2, band interpolation and Boltzmann transport, 2 runs (8 atoms, 7 bands): 6 s (144 irreducible k-points) and 7 s (60 irreducible k-points) on 4 vCPUs (AMD EPYC).", "Together these used 5.5 vCPU-minutes."]}}